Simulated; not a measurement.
{"formula": "Ge3TeSe2", "space_group": "P2_1/m", "property": "Bader charges", "method": {"name": "r²SCAN+rVV10, with Bader's analysis of the density", "program": "our DFT code", "known_error": "In our tests on over 100 crystals, our DFT code's and VASP's mean charges of an element differed by 0.01 e in the median, and by about 0.3 e at most, in perchlorates, where our DFT code's match a calculation with all the electrons."}, "notes": ["Sites are numbered by element in the order of the structure's list, and are given only where an element's atoms differ by 0.05 e or more.", "A Bader charge is not an oxidation state: in a salt it's usually smaller, and in an alloy it also counts how the atoms share the space.", "Our own script averages the atoms' charges, and gives any maximum of the density on a bond between two like atoms of a non-metal or metalloid to those atoms.", "The values leave out spin–orbit coupling."], "caution": "The crystal's structure or ground state is in some doubt; see the notes after the results.", "structure": {"cell": {"a": 6.045, "b": 3.93, "c": 12.611, "beta": 96.72}, "sites": [["Ge", "2e", 0.1502, 0.25, 0.156], ["Ge", "2e", 0.2141, 0.25, 0.5104], ["Ge", "2e", 0.3569, 0.25, 0.838], ["Te", "2e", 0.5564, 0.25, 0.3721], ["Se", "2e", 0.7632, 0.25, 0.0467], ["Se", "2e", 0.9708, 0.25, 0.7276]], "relaxed_in": "r²SCAN+rVV10", "starting_structure": "a calculated one from the Alexandria database"}, "values": {"mean_charges_e": {"Ge": 0.6, "Te": -0.39, "Se": -0.7}, "charges_of_unlike_sites_e": {"Ge1": 0.69, "Ge2": 0.43, "Ge3": 0.67}, "mean_basin_volumes_Å3": {"Ge": 20.2, "Te": 32.6, "Se": 27.8}}, "ground_state": {"method": "r²SCAN+rVV10", "program": "our DFT code", "energy_above_hull_meV_per_atom": 76, "magnetic_order": "none"}, "notes_on_the_results": {"notes": ["The remaining notes are on the crystal's structure and ground state.", "The crystal's relaxation moved far from the starting structure.", "Another structure of this formula, one from OQMD in space group P3m1, lies 21 meV per atom below the crystal.", "In r²SCAN+rVV10, a gap as narrow as this crystal's is often half the real one, or less."]}, "run_times": {"this_property": ["Our DFT code, r²SCAN+rVV10 single point with Bader charges (12 atoms, 140 k-points): 13 s on 16 vCPUs (AMD EPYC)."]}}